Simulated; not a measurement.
{"material": "amorphous Al₃₇In₃₆Zn₂₇ oxide", "family": "amorphous oxide semiconductors", "design": {"base": "In", "second": "Zn", "second_percent": 27, "third": "Al", "third_percent": 37, "fourth": null, "fourth_percent": 0}, "nominal_atomic_percent": {"Al": 15.64, "In": 15.22, "O": 57.72, "Zn": 11.42}, "method": "One cell of this glass, which learned potentials quenched from the melt and DFT then relaxed. One cell's values scatter about the glass's. Springs kept the hot anions from pairing. So fast a quench leaves more disorder than a real glass has, and the composition may really crystallise or unmix. VASP then calculated the cells in r²SCAN+rVV10 at one k-point, without spin. A cell counts as relaxed if no force is over 0.15 eV/Å. A learned potential proposes how the ions follow a strain or a field, and directions in which it slides are pinned. That can leave one cell's modulus a fifth too high. The moduli are Voigt's averages, an upper bound. Neighbours are counted within 1.32 times the cation's usual distance to its three nearest anions, and their means are over the cations. The mean bond length averages each kind of bond's median. The formation energy is from the elements' crystals and molecules, whose runs had their own cutoff and k-meshes, with no correction. The electrons' responses are plain r²SCAN's. The spectrum is of independent electrons on a finer mesh, with the empty bands raised by HSE06's shift. Tauc's line is fitted where α is 30,000 to 200,000 per cm, and no gap is given where it ends well below the cells' lowest transitions. The index is at 633 nm, from ε∞ in a finite field, with that spectrum's dispersion.", "check_against_measurements": {"summary": "Against measurements on dense films and bulk glasses of oxides and oxynitrides, this method's mean error, and its root-mean-square error in a change, were: density 1% low and 5% (45 cases); Young's modulus 18% low and 21% (29 cases); index 1% high and 3% (34 cases); dielectric constant κ 3% low and 37% (76 cases); Tauc gap 13% low and 23% (31 cases, and 1 with no value). Over amorphous materials of all sorts, they were 1% high and 2% for 50 bond lengths, and 1% high and 13% for 53 coordination numbers. No formation energy or thermal conductivity was compared.", "properties": {"density": {"bar": "met", "least_change_taken_as_resolved": "12%"}, "Young's modulus": {"bar": "missed, with an error in a change of 21% (23% among films), against a bar of 11% and 64% for predicting no change", "least_change_taken_as_resolved": "26%"}, "refractive index": {"bar": "missed, with an error in a change of 4.1% among films, against a bar of 3.5% and 19% for predicting no change", "least_change_taken_as_resolved": "7%"}, "dielectric constant κ": {"bar": "missed, with an error in a change of 37% (45% among films), against a bar of 15% and 90% for predicting no change", "least_change_taken_as_resolved": "57%"}, "mean bond length": {"bar": "missed, with an error in a change of 2.7% among films, against a bar of 2% and 22% for predicting no change", "least_change_taken_as_resolved": "4%"}, "mean coordination number": {"bar": "missed, with an error in a change of 13% (15% among films), against a bar of 10% and 69% for predicting no change", "least_change_taken_as_resolved": "17%"}}}, "atoms_in_the_cell": {"Al": 15, "In": 15, "O": 57, "Zn": 12}, "density_g_per_cm3": 5.318, "youngs_modulus_gpa": 119.005, "mean_coordination": 4.762, "mean_bond_length_angstrom": 1.99, "formation_energy_ev_per_atom": -2.261, "bulk_modulus_gpa": 121.635, "shear_modulus_gpa": 44.507, "failures": [], "structure_from_the_learned_potential": {"cubic_cell_side_angstrom": 10.683, "positions_angstrom": {"Al": [[1.298, 9.729, 3.611], [1.463, 5.409, 9.079], [8.392, 9.026, 8.953], [5.146, 4.268, 4.03], [1.805, 8.605, 6.362], [0.661, 8.486, 9.048], [0.024, 3.092, 0.029], [7.108, 10.401, 6.595], [6.434, 6.148, 1.7], [8.41, 3.703, 2.268], [0.455, 5.993, 5.949], [0.171, 2.005, 2.491], [5.055, 5.364, 6.922], [6.071, 8.914, 4.073], [4.697, 8.461, 7.011]], "In": [[2.2, 3.463, 6.174], [2.694, 0.541, 6.79], [7.762, 6.101, 4.72], [8.242, 0.956, 0.275], [5.427, 1.796, 1.53], [9.458, 8.8, 5.777], [3.83, 6.867, 10.008], [3.535, 6.907, 4.18], [8.999, 8.504, 2.512], [2.735, 4.025, 1.57], [9.759, 1.308, 7.563], [6.359, 4.278, 9.984], [9.451, 4.397, 8.28], [9.125, 6.339, 0.133], [5.758, 1.324, 8.971]], "O": [[9.643, 6.723, 5.48], [8.555, 4.481, 3.82], [3.101, 9.133, 7.436], [6.953, 8.303, 9.596], [9.735, 8.07, 9.607], [4.22, 0.49, 2.585], [0.367, 8.847, 7.297], [5.395, 5.927, 0.297], [4.421, 3.359, 2.704], [5.453, 8.481, 2.497], [0.004, 4.904, 10.125], [6.497, 10.533, 4.757], [1.267, 0.405, 2.516], [1.843, 7.183, 9.185], [10.333, 7.169, 1.628], [1.412, 9.908, 9.774], [7.577, 4.815, 1.17], [6.19, 3.193, 4.888], [2.781, 5.85, 2.613], [1.773, 2.557, 0.178], [7.964, 5.57, 9.14], [2.377, 8.491, 2.911], [7.956, 8.685, 7.231], [7.418, 2.503, 9.676], [9.695, 1.818, 3.79], [5.901, 5.752, 3.364], [10.235, 1.363, 0.817], [4.78, 2.845, 10.492], [8.894, 3.203, 6.676], [7.639, 7.387, 1.367], [1.634, 2.922, 2.998], [8.114, 10.252, 1.963], [4.843, 8.183, 5.232], [4.117, 8.816, 0.03], [0.714, 4.444, 5.202], [7.681, 8.165, 4.257], [3.637, 1.063, 8.627], [0.31, 5.652, 7.66], [8.74, 0.041, 9.063], [2.538, 4.233, 8.075], [1.031, 1.732, 6.8], [2.687, 5.154, 10.474], [5.547, 4.029, 7.948], [6.127, 0.269, 0.121], [1.878, 7.046, 5.607], [6.689, 5.917, 6.452], [10.178, 2.626, 9.099], [8.814, 0.139, 6.106], [5.649, 9.803, 7.425], [1.989, 9.933, 5.218], [4.676, 6.871, 7.877], [6.52, 1.395, 7.017], [10.389, 9.127, 3.938], [7.423, 2.2, 2.11], [4.118, 5.033, 5.384], [10.06, 3.571, 1.658], [3.503, 1.894, 5.387]], "Zn": [[3.829, 9.4, 1.92], [6.271, 8.964, 0.603], [1.202, 0.453, 0.472], [8.107, 0.78, 3.525], [2.938, 1.615, 3.423], [3.107, 2.943, 9.42], [6.955, 3.302, 6.698], [1.361, 6.928, 2.109], [3.331, 9.99, 9.451], [9.777, 3.383, 4.903], [5.426, 1.47, 5.246], [7.023, 7.007, 8.097]]}}, "structure_relaxed_by_dft": {"cubic_cell_side_angstrom": 10.609, "positions_angstrom": {"Al": [[1.328, 9.636, 3.562], [1.502, 5.418, 8.959], [8.231, 8.918, 8.816], [5.131, 4.191, 4.08], [1.812, 8.565, 6.295], [0.605, 8.474, 8.979], [0.039, 3.093, 0.004], [7.088, 10.326, 6.512], [6.277, 6.34, 1.803], [8.336, 3.76, 2.253], [0.467, 5.948, 5.845], [0.211, 2.001, 2.468], [4.601, 5.147, 7.099], [6.028, 8.812, 4.036], [4.677, 8.425, 6.993]], "In": [[2.232, 3.498, 5.934], [2.661, 0.594, 6.769], [7.612, 6.01, 4.829], [8.223, 0.96, 0.295], [5.452, 1.726, 1.587], [9.389, 8.708, 5.718], [3.779, 6.874, 9.953], [3.588, 6.808, 4.088], [8.957, 8.447, 2.48], [2.933, 3.912, 1.434], [9.66, 1.341, 7.464], [6.247, 4.262, 10.082], [9.392, 4.399, 8.213], [9.023, 6.281, 0.139], [5.815, 1.153, 8.834]], "O": [[9.507, 6.621, 5.578], [8.521, 4.537, 3.791], [3.083, 9.113, 7.395], [6.791, 8.17, 9.426], [9.597, 8.015, 9.487], [4.321, 0.363, 2.681], [0.36, 8.79, 7.22], [5.293, 5.972, 0.387], [4.426, 3.205, 2.834], [5.391, 8.163, 2.501], [0.047, 4.887, 10.004], [6.478, 10.421, 4.711], [1.336, 0.374, 2.454], [1.785, 7.183, 9.149], [10.281, 7.118, 1.573], [1.357, 9.915, 9.643], [7.463, 4.913, 1.24], [6.252, 3.173, 4.888], [2.843, 5.749, 2.489], [1.777, 2.551, 0.009], [7.878, 5.476, 9.114], [2.384, 8.362, 2.904], [7.816, 8.604, 7.089], [7.222, 2.457, 9.755], [9.735, 1.789, 3.817], [5.796, 5.715, 3.434], [10.201, 1.356, 0.826], [4.581, 2.996, 0.146], [8.822, 3.228, 6.616], [7.569, 7.457, 1.282], [1.71, 2.886, 2.854], [8.078, 10.217, 1.994], [4.828, 8.124, 5.227], [4.067, 8.812, 0.035], [0.722, 4.458, 5.001], [7.63, 8.046, 4.205], [3.679, 1.132, 8.58], [0.417, 5.485, 7.531], [8.51, 0.032, 8.938], [2.852, 4.461, 7.75], [1.056, 1.869, 6.82], [2.737, 5.059, 10.239], [5.409, 3.899, 8.096], [6.065, 0.229, 0.138], [1.882, 7.011, 5.527], [6.454, 5.637, 6.496], [9.933, 2.582, 9.084], [8.799, 0.129, 6.008], [5.597, 9.819, 7.408], [1.981, 9.912, 5.176], [4.578, 6.836, 7.86], [6.594, 1.418, 6.936], [10.358, 8.999, 3.902], [7.423, 2.217, 2.137], [4.003, 4.902, 5.344], [9.972, 3.579, 1.618], [3.531, 1.861, 5.355]], "Zn": [[3.815, 9.284, 1.922], [6.217, 8.899, 0.515], [1.298, 0.56, 0.416], [8.122, 0.794, 3.572], [2.992, 1.57, 3.388], [3.243, 3.049, 9.243], [6.854, 3.415, 6.739], [1.36, 6.763, 2.081], [3.284, 9.98, 9.375], [9.691, 3.4, 4.855], [5.455, 1.465, 5.195], [6.841, 6.799, 8.035]]}}, "run_times": ["melt and quench on the learned potential PET-MAD-S 1.6 (with VASP's single points, to correct its pressure), 6 runs (97 to 102 atoms): 2,310 to 3,654 s each on 16 vCPUs (AMD EPYC).", "r²SCAN+rVV10 relaxation in VASP, 6 runs (97 to 102 atoms): 656 to 2,812 s each on 16 vCPUs (AMD EPYC).", "r²SCAN response to a field in VASP, 4 runs (97 atoms): 1,846 to 2,974 s each on 16 vCPUs (AMD EPYC).", "r²SCAN+rVV10 force constants in VASP, 4 runs (97 atoms): 1,176 to 1,329 s each on 16 vCPUs (AMD EPYC, Intel Xeon).", "r²SCAN+rVV10 elastic constants in VASP, 6 runs (97 to 102 atoms): 2,099 to 5,321 s each on 16 vCPUs (AMD EPYC, Intel Xeon).", "HSE06 levels in VASP, 4 runs (97 atoms): 213 to 468 s each on 16 vCPUs (AMD EPYC).", "r²SCAN optical spectrum in VASP, 4 runs (97 atoms): 892 to 2,431 s each on 16 vCPUs (AMD EPYC, Intel Xeon)."]}